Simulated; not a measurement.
{"formula": "FeCo6", "space_group": "R-3", "property": "electric field gradients and quadrupole couplings", "method": {"name": "r²SCAN", "program": "dft", "known_error": "In our tests on 74 crystals, none a known magnet or with a U, 83 quadrupole couplings lay typically 10% from the measured ones, but small ones can be far off, and in four salts with nearly degenerate d orbitals Fe's Mössbauer splittings were mostly 1.6 to 3 times too large."}, "notes": ["The gradients are for atoms at rest. Vzz is the tensor's principal value of largest size. A coupling is the size of eQVzz/h, for the isotope's tabulated quadrupole moment Q (Stone, IAEA, INDC(NDS)-0833, 2021).", "The gradients are those of the magnetic state, whose order, uneven filling of the orbitals or slight distortion can give a site a gradient or an asymmetry that the structure's symmetry forbids. Where it makes a site's atoms differ, the largest is given. An NQR line leaves out the hyperfine field of that order, which would split it.", "The remaining notes are on the crystal's structure and ground state.", "r²SCAN puts the magnetic metals Cr, Fe and Co too low in energy beside many of their compounds, so one that has been made can seem unstable, most of all where that element is among its competing phases.", "r²SCAN can give a metal moments that are too large, or that the real one lacks, and can choose the wrong order."], "caution": "Some of these results are doubtful; see the notes after them.", "structure": {"cell": {"a": 10.512, "c": 2.435}, "sites": [["Fe", "3a", 0, 0, 0], ["Co", "18f", 0.0485, 0.2385, 0.6686]], "relaxed_in": "r²SCAN", "starting_structure": "a calculated one from the Alexandria database"}, "values": {"sites": {"Fe": {"Vzz_1e21_V_per_m2": -1.21, "asymmetry": 0.0}, "Co": {"Vzz_1e21_V_per_m2": -0.73, "asymmetry": 0.19, "Vzz_axis": "along its bonds to Co and Fe", "isotope": "59Co", "quadrupole_coupling_size_MHz": 7.45, "highest_NQR_line_MHz": 1.59}}}, "ground_state": {"method": "r²SCAN", "program": "dft", "energy_above_hull_meV_per_atom": 17, "magnetic_order": "ferromagnetic"}, "notes_on_the_results": {"notes": ["By Löwdin's projections, Co's d orbitals hold 7.72 electrons, and dxy + dx²−y² − (dxz + dyz)/2 − dz² is −0.03, with z along the axis of Vzz. These counts move charge from anions to cations, so they compare only between sites with like neighbours, and to about 0.03 electron. A positive imbalance makes Vzz more positive, but uneven p orbitals, which aren't counted, often outweigh it.", "At Fe, a coarser mesh of k-points may change the gradient by up to a quarter, or by 0.04 × 10²¹ V/m² where it is small."]}, "run_times": {"this_property": ["r²SCAN single point with electric field gradients, 2 runs (7 atoms, spin-polarised): 61 s (2,744 k-points) and 2.1 min (5,120 k-points) on 16 vCPUs (AMD EPYC).", "r²SCAN single point (7 atoms, 1,280 k-points, spin-polarised): 52 s on 16 vCPUs (AMD EPYC).", "Together these used 63 vCPU-minutes."]}}